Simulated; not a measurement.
{"formula": "Ba3ScSb3", "space_group": "P2_1/c", "property": "orbital make-up of the electronic states", "method": {"name": "r²SCAN+rVV10, with Löwdin's projections of the states", "program": "our DFT code", "known_error": "In our tests on 61 crystals, our DFT code and VASP agreed within 0.05 eV on a centre and 1 point on a share nine times in ten, but another choice of orbitals often changes a share by 10 to 60% of itself, and typically moves a centre by 0.1 eV, or by 0.3 for an early metal's d and 0.7 for a metal's p."}, "notes": ["Our DFT code projects the states on free atoms' orbitals, made orthogonal by Löwdin's method, and our own script averages over energy, so counts and shares are approximate.", "A shell's centre is the mean energy of the middle 80% of its filled states, over all its element's atoms, and its marks are the means around their 10% and 90% points. Its count includes its share of the bonds, so a formally empty shell has one too.", "Energies are from the valence-band top, and states are counted down to −17 eV. A shell may have gaps between its marks, so its centre is a mean and needn't be a level. Weight in a distant band can pull a mark far out, and the centre too.", "The shares of the highest filled and the lowest empty state are means over any states that are degenerate with them. Those within 0.3 eV can differ, since a flatter band nearby can outweigh that state.", "The rest of the states lies in shells that aren't named, such as most elements' outer s, or in no orbital, as between the atoms. Most metals' empty p shells aren't projected on, so their neighbours' counts and shares take in part of that weight.", "The empty d shell of Ba is projected on for the shares, and not for the counts.", "The d shells of Ba and Sc are wide enough to take in part of the neighbours' states, so their weight in the filled states can be too high.", "These states are calculated without spin–orbit coupling, which would split Ba 5p and Sb 5p.", "The remaining notes are on the crystal's structure and ground state.", "The gap in r²SCAN+rVV10 is typically 20 to 30% too narrow, by our tests."], "structure": {"cell": {"a": 9.746, "b": 8.628, "c": 13.705, "beta": 99.29}, "sites": [["Ba", "4e", 0.0961, 0.2357, 0.0835], ["Ba", "4e", 0.2156, 0.7381, 0.2232], ["Ba", "4e", 0.4028, 0.178, 0.8808], ["Sc", "4e", 0.3234, 0.5806, 0.9616], ["Sb", "4e", 0.1054, 0.074, 0.3415], ["Sb", "4e", 0.2462, 0.6113, 0.4932], ["Sb", "4e", 0.4367, 0.0774, 0.6385]], "relaxed_in": "r²SCAN+rVV10", "starting_structure": "a calculated one from the Alexandria database"}, "values": {"filled_shells": {"Ba 5p": {"electrons_per_atom": 6.0, "centre_eV": -13.26, "lower_mark_eV": -13.4, "upper_mark_eV": -13.1}, "Sc 3d": {"electrons_per_atom": 1.8, "centre_eV": -1.01, "lower_mark_eV": null, "upper_mark_eV": -0.4}, "Sb 5s": {"electrons_per_atom": 1.7, "centre_eV": -7.82, "lower_mark_eV": -8.3, "upper_mark_eV": -7.5}, "Sb 5p": {"electrons_per_atom": 4.7, "centre_eV": -0.95, "lower_mark_eV": -2.0, "upper_mark_eV": -0.3}}, "shares_within_0.3_eV_of_the_valence_band_top_percent": {"Sb 5p": 74, "Ba 5d": 17, "Sc 3d": 5, "the rest": 3}, "shares_within_0.3_eV_of_the_conduction_band_bottom_percent": {"Sc 3d": 49, "Ba 5d": 41, "Sb 5p": 4, "the rest": 6}, "shares_of_the_highest_filled_state_percent": {"Sb 5p": 79, "Ba 5d": 16, "Sc 3d": 2, "the rest": 3}, "shares_of_the_lowest_empty_state_percent": {"Ba 5d": 54, "Sc 3d": 38, "Sb 5p": 3, "the rest": 6}}, "ground_state": {"method": "r²SCAN+rVV10", "program": "our DFT code", "energy_above_hull_meV_per_atom": 0, "magnetic_order": "none"}, "notes_on_the_results": {"notes": ["Part of Sc 3d lies far down, among the s bands, which pull its lower mark down to −4.8 eV, so that isn't given as a value.", "The highest energy at which Ba 5p holds most of the states is −13.03 eV, and the next band begins 4.50 eV above that."]}, "run_times": {"this_property": ["Our DFT code, r²SCAN+rVV10 single point with density of states, 2 runs (28 atoms, 3×3×3 k-mesh, 168-point k-mesh for the density of states): 2.6 to 3.1 min each on 16 vCPUs (AMD EPYC).", "Of these, the runs added for the analysis of the shells (methods run: r²SCAN+rVV10) used 50 vCPU-minutes.", "Of these, the runs added for the analysis of the band edges (methods run: r²SCAN+rVV10) used 42 vCPU-minutes.", "A calculation may also rest on runs that weren't added for it."]}}